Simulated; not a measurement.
{"formula": "Li", "space_group": "R-3m", "property": "Bader charges", "method": {"name": "r²SCAN, with Bader's analysis of the density", "program": "our DFT code", "known_error": "In our tests on over 100 crystals, our DFT code's and VASP's mean charges of an element differed by 0.01 e in the median, and by about 0.3 e at most, in perchlorates, where our DFT code's match a calculation with all the electrons."}, "notes": ["A Bader charge is not an oxidation state: in a salt it's usually smaller, and in an alloy it also counts how the atoms share the space.", "Our own script averages the atoms' charges, and gives any maximum of the density on a bond between two like atoms of a non-metal or metalloid to those atoms.", "Electrons between the atoms, as in an electride, count as an atom's unless the density has a maximum there."], "structure": {"cell": {"a": 3.101, "c": 22.677}, "sites": [["Li", "3a", 0, 0, 0], ["Li", "6c", 0, 0, 0.2222]], "relaxed_in": "r²SCAN", "starting_structure": "a measured one from the Crystallography Open Database"}, "values": {"mean_charges_e": {"Li": 0.83}, "mean_basin_volumes_Å3": {"Li": 5.0}, "electrons_outside_the_atoms_per_formula_unit": 0.83}, "ground_state": {"method": "r²SCAN", "program": "our DFT code", "energy_above_hull_meV_per_atom": 0, "magnetic_order": "none"}, "notes_on_the_results": {"notes": ["The density has maxima away from the nuclei, whose 0.83 electrons per formula unit belong to no atom.", "The basins leave out 76% of the cell, where the density is under 0.001 electrons per bohr³ or belongs to no atom."]}, "run_times": {"this_property": ["Our DFT code, r²SCAN single point with Bader charges (3 atoms, 3,969 k-points): 7 s on 4 vCPUs (AMD EPYC)."]}}